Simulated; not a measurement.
{"formula": "GdScO3", "space_group": "R-3", "property": "orbital make-up of the electronic states", "method": {"name": "r²SCAN, with Löwdin's projections of the states", "program": "our DFT code", "known_error": "In our tests on 61 crystals, our DFT code and VASP agreed within 0.05 eV on a centre and 1 point on a share nine times in ten, but another choice of orbitals often changes a share by 10 to 60% of itself, and typically moves a centre by 0.1 eV, or by 0.3 for an early metal's d and 0.7 for a metal's p."}, "notes": ["Our DFT code projects the states on free atoms' orbitals, made orthogonal by Löwdin's method, and our own script averages over energy, so counts and shares are approximate.", "A shell's centre is the mean energy of the middle 80% of its filled states, over all its element's atoms, and its marks are the means around their 10% and 90% points. Its count includes its share of the bonds, so a formally empty shell has one too.", "What a shell has below the lowest energy that is counted, as in the 2s bands of N, O and F, is left out, so its count can be short.", "r²SCAN puts Gd's filled 4f states about 3 eV too high, and its empty ones too low.", "Energies are from the valence-band top, and states are counted down to −12 eV. A shell may have gaps between its marks, so its centre is a mean and needn't be a level. Weight in a distant band can pull a mark far out, and the centre too.", "The shares of the highest filled and the lowest empty state are means over any states that are degenerate with them. Those within 0.3 eV can differ, since a flatter band nearby can outweigh that state.", "The rest of the states lies in shells that aren't named, such as most elements' outer s, or in no orbital, as between the atoms. Most metals' empty p shells aren't projected on, so their neighbours' counts and shares take in part of that weight.", "The d shells of Gd and Sc are wide enough to take in part of the neighbours' states, so their weight in the filled states can be too high.", "These states are calculated without spin–orbit coupling, which would split Gd 4f.", "The remaining notes are on the crystal's structure and ground state.", "The gap in r²SCAN is typically 20 to 30% too narrow, by our tests.", "r²SCAN can choose the wrong magnetic order, or give one to a crystal that really has none."], "values": {"filled_shells": {"Gd 5d": {"electrons_per_atom": 1.2, "centre_eV": -2.14, "lower_mark_eV": -3.1, "upper_mark_eV": -0.9}, "Gd 4f": {"electrons_per_atom": 7.1, "centre_eV": -1.94, "lower_mark_eV": -2.4, "upper_mark_eV": -1.2}, "Sc 3d": {"electrons_per_atom": 1.2, "centre_eV": -2.05, "lower_mark_eV": -3.0, "upper_mark_eV": -0.8}, "O 2p": {"electrons_per_atom": 4.9, "centre_eV": -1.53, "lower_mark_eV": -2.9, "upper_mark_eV": -0.3}}, "shares_within_0.3_eV_of_the_valence_band_top_percent": {"O 2p": 88, "Gd 4f": 7, "Sc 3d": 2, "Gd 5d": 1, "the rest": 3}, "shares_within_0.3_eV_of_the_conduction_band_bottom_percent": {"Gd 4f": 50, "Sc 3d": 23, "Gd 5d": 21, "O 2p": 3, "the rest": 3}, "shares_of_the_highest_filled_state_percent": {"O 2p": 91, "Gd 4f": 4, "Sc 3d": 1, "Gd 5d": 1, "the rest": 3}, "shares_of_the_lowest_empty_state_percent": {"Sc 3d": 40, "Gd 5d": 33, "Gd 4f": 22, "O 2p": 3, "the rest": 2}}, "structure": {"cell": {"a": 5.583, "c": 14.856}, "sites": [["Gd", "6c", 0, 0, 0.1352], ["Sc", "6c", 0, 0, 0.3509], ["O", "18f", 0.0266, 0.3072, 0.2539]], "relaxed_in": "r²SCAN", "starting_structure": "a calculated one from the Open Quantum Materials Database"}, "ground_state": {"method": "r²SCAN", "program": "our DFT code", "energy_above_hull_meV_per_atom": 73, "magnetic_order": "antiferromagnetic"}, "notes_on_the_results": {"notes": ["The remaining notes are on the crystal's structure and ground state.", "The crystal lies 73 meV per atom above another structure of this formula, a measured one (COD 1539552) in space group Pnma."]}, "run_times": {"this_property": ["Our DFT code, r²SCAN single point with density of states (10 atoms, 6×6×6 k-mesh, 12×12×12 k-mesh for the density of states, spin-polarised): 61 s on 16 vCPUs (AMD EPYC)."]}}